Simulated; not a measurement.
{"material": "amorphous SiO₂/largely crystalline HfO₂ with an oxide layer of 50% Lu and 50% Y", "family": "dipole layers between amorphous silica and largely crystalline hafnia", "design": {"dopant": "Lu", "codopant": "Y", "share": 50}, "added_cations_1e14_per_cm2": {"Lu": 3.63, "Y": 3.63}, "method": "Learned potentials made this structure. NEP89 quenched the two films, and PET-MAD relaxed them, and then, with every mass set to 25 u, melted the middle of the stack at 5000 K, held it at 3200 K for 4.5 ps, cooled it to 1400 K in 9 ps and then to 100 K, and relaxed it. r²SCAN at 500 eV (PAW, Γ point, dipole correction) then relaxed it for up to 12 steps, towards 0.12 eV/Å. Atoms tagged 0 stayed where the potentials put them, and those tagged 2 moved as one body. The undoped stacks' and crystalline oxides' values were calculated beforehand in the DFT code, with the same PAW files. A threshold shift is the vacuum step of a blank, which is the same stack with a layer of HfO₂, less this stack's.", "check_against_measurements": "This method missed its check: for six elements, differences between mean shifts were 0.32 V off, where 0.25 was allowed and predicting no change gives 0.44. That supports a large change's direction, and not its size. The other quantities are unchecked. No measured shift was compared for Lu. Measured with Y alone, in other stacks: −0.14 V for 0.1 nm of its oxide, and −0.22 V for 0.7 nm (Zheng et al., IEEE Transactions on Electron Devices, 2022).", "limits": "There is no silicon channel, gate metal or fixed charge, and the layer was put at the interface by hand. The potentials have no explicit long-range electrostatics. PET-MAD's energies favour large dipoles more than r²SCAN's do, so it probably exaggerates differences between layers. The slab's free faces can set its gap. The melt's height is fixed by an assumed volume for each oxide, which the added thickness mostly repeats.", "note": "This is one small glass. Its step scatters from glass to glass by 0.6 to 1.2 V, depending on the layer, so only the mean of many is a prediction. A state's shares are as the DFT code divides it among the atoms, and another division would give other shares.", "zero_of_the_shifts": "The blank only adds HfO₂ to HfO₂, which should shift nothing, yet its vacuum step lies 0.26 ± 0.05 V from that of the stack with no layer, for an unknown cause. So the zero of these shifts is unsure by about that much, and those from the blank were mostly more negative than the measured ones.", "threshold_shift_of_all_cells_V": {"mean": -0.373, "standard_error": 0.077, "cells": 128, "mean_from_the_stack_with_no_layer": -0.108}, "r2SCAN": {"vacuum_step_hafnia_less_silica_eV": -1.563, "slab_gap_eV": 3.924, "highest_filled_state_shares": {"O": 0.91, "Si": 0.02, "Hf": 0.01, "Lu": 0.06, "Y": 0.0}, "lowest_empty_state_shares": {"O": 0.41, "Si": 0.0, "Hf": 0.58, "Lu": 0.0, "Y": 0.01}, "threshold_shift_V": -0.055, "largest_force_left_eV_per_angstrom": 0.096, "dopants": {"Lu": {"effective_coordination_number": 5.08, "oxygen_bond_angstrom": 2.182, "share_of_its_oxygens_on_Si": 0.58, "share_of_its_oxygens_on_Hf": 0.47}, "Y": {"effective_coordination_number": 5.79, "oxygen_bond_angstrom": 2.304, "share_of_its_oxygens_on_Si": 0.58, "share_of_its_oxygens_on_Hf": 0.5}}, "Si_O_Si_bridges": 40, "oxygens_on_one_Si": 17, "O_O_bonds": 0}, "structure_from_the_learned_potentials": {"cell_angstrom": [10.5, 10.5, 29.0], "elements": "O O O O Si O Si O O O O O Si O O Si Si Si O Si Si O O O Si O Si O O Si O O O Si O O O O O Si Si O O Si O O O O O Si Si O O O O O O Si Si O Si O O O Si Si O O Si O O Si O O Hf Hf O O O O O O O O O Hf Hf O Hf O Hf Hf Hf Hf O O Hf O Hf O O O O O O O O Hf Hf O Hf Hf Hf O O O Hf O O O O O O Hf O Hf O O O O O O Hf Hf O O O Hf O O O O Hf Hf Lu O Y O O Lu Y Y O Y O O O O O Lu O O O Lu", "tags": "10110000110111101011100100001110110111110001000101110100000011100101001011211212112221121211122221221211121222221122222121121111121221211112221211111111111111111111", "positions_angstrom": [[4.276, 7.788, 10.658], [8.443, 6.073, 7.828], [6.347, 4.782, 12.224], [5.65, 9.998, 11.93], [9.724, 2.888, 8.309], [2.887, 0.908, 8.013], [4.263, 3.494, 6.981], [10.034, 6.24, 5.818], [0.607, 8.87, 10.249], [9.06, 7.883, 12.141], [4.219, 4.968, 6.314], [10.256, 6.511, 10.15], [3.512, 1.837, 9.32], [5.327, 5.496, 9.856], [2.201, 3.586, 12.924], [7.697, 0.242, 5.839], [2.509, 2.006, 12.35], [8.454, 5.959, 6.194], [7.325, 1.37, 11.355], [2.206, 4.615, 14.245], [5.398, 3.212, 16.494], [3.634, 6.554, 8.176], [2.22, 6.694, 6.012], [5.418, 7.058, 15.667], [1.938, 1.7, 6.927], [7.77, 4.581, 5.604], [6.352, 8.117, 6.098], [4.83, 7.526, 5.954], [7.871, 5.855, 10.301], [6.101, 0.505, 10.718], [7.111, 3.475, 10.039], [3.028, 2.708, 6.225], [8.898, 8.785, 8.952], [9.103, 5.779, 9.275], [8.655, 2.882, 7.122], [9.184, 1.944, 9.513], [5.029, 1.764, 16.046], [5.313, 4.421, 15.413], [0.633, 4.9, 14.556], [8.316, 2.604, 10.765], [7.491, 9.409, 8.482], [9.236, 10.458, 5.395], [0.541, 7.594, 7.913], [0.33, 10.387, 13.335], [6.641, 9.567, 5.366], [3.904, 3.24, 8.574], [10.012, 4.357, 8.944], [6.702, 9.882, 9.754], [6.643, 8.289, 7.681], [3.955, 6.365, 9.786], [6.6, 4.904, 10.651], [0.831, 8.962, 12.641], [7.672, 0.173, 7.473], [3.764, 8.893, 13.132], [0.144, 10.117, 7.68], [0.609, 8.67, 5.511], [5.844, 3.1, 6.81], [0.024, 8.908, 8.761], [0.727, 7.261, 6.312], [7.322, 1.73, 5.287], [0.09, 7.843, 11.508], [2.588, 4.417, 15.865], [2.725, 5.582, 10.428], [1.306, 0.767, 5.755], [0.179, 10.134, 6.05], [4.851, 8.504, 12.017], [0.671, 2.4, 7.728], [0.737, 6.532, 12.358], [3.73, 6.478, 6.579], [7.495, 7.1, 5.552], [4.849, 1.18, 9.961], [7.357, 3.101, 6.193], [10.006, 8.793, 20.086], [4.478, 3.893, 17.73], [7.413, 7.01, 23.285], [10.35, 3.471, 19.347], [0.098, 10.399, 18.059], [8.561, 1.76, 23.713], [7.162, 1.209, 19.234], [8.887, 3.512, 21.9], [5.482, 9.452, 17.638], [0.751, 10.016, 14.878], [3.31, 5.257, 23.711], [0.913, 3.508, 21.707], [0.874, 8.76, 23.666], [4.147, 5.776, 16.613], [8.708, 10.223, 19.175], [8.562, 8.758, 23.713], [6.468, 3.21, 19.517], [6.161, 3.512, 21.701], [3.503, 8.765, 17.707], [0.914, 5.685, 16.582], [0.658, 7.083, 19.504], [7.413, 3.51, 23.287], [3.316, 8.764, 23.71], [6.12, 8.762, 23.655], [4.752, 8.762, 22.18], [8.275, 5.347, 15.438], [10.004, 8.761, 22.191], [3.315, 1.761, 23.709], [6.037, 7.623, 12.697], [3.632, 3.51, 21.892], [7.168, 8.996, 19.69], [3.361, 0.094, 18.76], [3.24, 9.483, 15.882], [3.637, 7.011, 21.9], [3.253, 5.85, 13.906], [4.752, 1.762, 22.18], [7.416, 0.009, 23.286], [0.871, 1.762, 23.668], [10.004, 1.762, 22.192], [2.166, 3.509, 23.29], [5.482, 10.471, 19.443], [6.824, 3.414, 17.332], [8.885, 7.014, 21.895], [6.116, 5.261, 23.657], [2.166, 7.01, 23.291], [6.163, 7.009, 21.699], [0.915, 7.013, 21.706], [8.29, 3.871, 19.283], [3.636, 0.013, 21.893], [2.568, 7.035, 16.508], [1.206, 1.124, 12.712], [2.17, 0.01, 23.292], [10.239, 5.31, 20.148], [6.039, 7.176, 19.553], [9.268, 0.132, 13.205], [1.65, 2.335, 19.174], [4.829, 1.969, 20.032], [0.868, 5.265, 23.658], [4.488, 6.946, 18.23], [8.558, 5.263, 23.71], [4.749, 5.26, 22.182], [8.202, 4.973, 17.301], [6.12, 1.763, 23.654], [1.94, 8.556, 19.031], [1.859, 5.398, 18.613], [6.771, 8.564, 16.194], [7.226, 6.555, 18.04], [8.888, 0.01, 21.901], [0.914, 0.01, 21.711], [6.163, 0.01, 21.7], [1.422, 0.246, 19.449], [10.0, 5.264, 22.186], [4.437, 0.273, 14.649], [10.142, 4.201, 17.444], [2.181, 8.11, 14.348], [10.234, 7.001, 17.742], [2.56, 2.182, 10.659], [5.454, 5.826, 13.723], [0.896, 4.734, 11.039], [9.436, 6.344, 13.871], [8.359, 8.185, 14.939], [3.188, 3.818, 19.456], [4.711, 8.69, 20.116], [8.238, 9.549, 17.318], [5.248, 5.085, 20.043], [0.332, 7.237, 15.296], [9.894, 1.537, 20.038], [10.064, 8.982, 16.344], [9.357, 3.483, 11.611], [6.312, 9.815, 14.78], [3.821, 1.495, 13.049], [7.708, 9.286, 13.097]]}, "structure_after_r2SCAN": {"cell_angstrom": [10.5, 10.5, 29.0], "elements": "O O O O Si O Si O O O O O Si O O Si Si Si O Si Si O O O Si O Si O O Si O O O Si O O O O O Si Si O O Si O O O O O Si Si O O O O O O Si Si O Si O O O Si Si O O Si O O Si O O Hf Hf O O O O O O O O O Hf Hf O Hf O Hf Hf Hf Hf O O Hf O Hf O O O O O O O O Hf Hf O Hf Hf Hf O O O Hf O O O O O O Hf O Hf O O O O O O Hf Hf O O O Hf O O O O Hf Hf Lu O Y O O Lu Y Y O Y O O O O O Lu O O O Lu", "tags": "10110000110111101011100100001110110111110001000101110100000011100101001011211212112221121211122221221211121222221122222121121111121221211112221211111111111111111111", "positions_angstrom": [[4.108, 7.885, 10.448], [8.443, 6.073, 7.828], [6.721, 4.893, 12.306], [5.5, 9.935, 11.854], [9.724, 2.888, 8.309], [2.887, 0.908, 8.013], [4.263, 3.494, 6.981], [10.034, 6.24, 5.818], [0.578, 8.828, 10.244], [8.928, 7.688, 12.01], [4.219, 4.968, 6.314], [10.275, 6.49, 10.095], [3.493, 1.815, 9.287], [5.27, 5.537, 10.102], [2.028, 3.356, 12.709], [7.697, 0.242, 5.839], [2.28, 1.765, 12.2], [8.454, 5.959, 6.194], [7.212, 1.441, 11.326], [1.911, 4.286, 14.057], [5.121, 2.907, 16.138], [3.634, 6.554, 8.176], [2.22, 6.694, 6.012], [5.08, 6.691, 15.336], [1.938, 1.7, 6.927], [7.77, 4.581, 5.604], [6.352, 8.117, 6.098], [4.83, 7.526, 5.954], [7.863, 5.949, 10.22], [6.05, 0.492, 10.714], [7.08, 3.558, 10.027], [3.028, 2.708, 6.225], [8.896, 8.768, 8.92], [9.114, 5.783, 9.243], [8.655, 2.882, 7.122], [9.156, 1.988, 9.537], [4.766, 1.42, 15.839], [4.935, 4.051, 15.006], [0.327, 4.551, 14.243], [8.247, 2.642, 10.768], [7.491, 9.409, 8.482], [9.236, 10.458, 5.395], [0.541, 7.594, 7.913], [0.04, 10.245, 13.242], [6.641, 9.567, 5.366], [3.904, 3.24, 8.574], [10.012, 4.357, 8.944], [6.734, 9.889, 9.778], [6.643, 8.289, 7.681], [3.904, 6.381, 9.773], [6.669, 4.987, 10.692], [0.617, 8.848, 12.575], [7.672, 0.173, 7.473], [3.504, 8.715, 12.958], [0.144, 10.117, 7.68], [0.609, 8.67, 5.511], [5.844, 3.1, 6.81], [0.024, 8.908, 8.761], [0.727, 7.261, 6.312], [7.322, 1.73, 5.287], [-0.026, 7.732, 11.429], [2.218, 4.01, 15.652], [2.705, 5.553, 10.416], [1.306, 0.767, 5.755], [0.179, 10.134, 6.05], [4.644, 8.467, 11.871], [0.671, 2.4, 7.728], [0.67, 6.436, 12.285], [3.73, 6.478, 6.579], [7.495, 7.1, 5.552], [4.822, 1.17, 9.93], [7.357, 3.101, 6.193], [9.531, 8.379, 19.732], [4.184, 3.561, 17.389], [6.944, 6.628, 22.914], [9.944, 3.083, 19.026], [-0.329, 10.035, 17.757], [8.092, 1.378, 23.342], [6.714, 0.862, 18.855], [8.418, 3.129, 21.529], [5.065, 9.052, 17.33], [0.356, 9.863, 14.787], [2.841, 4.874, 23.34], [0.444, 3.125, 21.336], [0.405, 8.377, 23.295], [3.768, 5.415, 16.25], [8.27, 9.875, 18.869], [8.093, 8.376, 23.342], [6.026, 2.874, 19.099], [5.692, 3.13, 21.33], [3.07, 8.354, 17.438], [0.492, 5.321, 16.26], [0.192, 6.68, 19.172], [6.944, 3.128, 22.916], [2.847, 8.382, 23.338], [5.651, 8.379, 23.283], [4.283, 8.38, 21.809], [8.085, 5.023, 15.221], [9.535, 8.378, 21.82], [2.846, 1.378, 23.338], [5.774, 7.47, 12.459], [3.163, 3.128, 21.521], [6.717, 8.658, 19.382], [2.927, -0.29, 18.435], [2.858, 9.091, 15.626], [3.168, 6.629, 21.529], [2.946, 5.557, 13.813], [4.283, 1.38, 21.809], [6.947, -0.373, 22.915], [0.402, 1.38, 23.297], [9.535, 1.379, 21.821], [1.697, 3.127, 22.919], [5.048, 10.123, 19.083], [6.525, 3.188, 16.953], [8.416, 6.631, 21.524], [5.646, 4.879, 23.286], [1.697, 6.628, 22.92], [5.694, 6.627, 21.328], [0.446, 6.631, 21.335], [7.868, 3.485, 18.966], [3.166, -0.369, 21.522], [2.152, 6.644, 16.25], [0.929, 0.969, 12.578], [1.701, -0.372, 22.921], [9.736, 4.941, 19.789], [5.603, 6.833, 19.201], [8.984, -0.053, 12.997], [1.239, 1.945, 18.858], [4.381, 1.615, 19.662], [0.399, 4.882, 23.287], [4.084, 6.552, 17.876], [8.089, 4.881, 23.339], [4.28, 4.878, 21.811], [7.935, 4.743, 17.076], [5.651, 1.381, 23.282], [1.447, 8.168, 18.668], [1.426, 5.03, 18.348], [6.421, 8.182, 15.963], [6.804, 6.312, 17.674], [8.419, -0.372, 21.53], [0.445, -0.373, 21.34], [5.694, -0.373, 21.329], [1.001, -0.122, 19.112], [9.531, 4.881, 21.815], [4.11, -0.082, 14.49], [9.806, 3.779, 17.144], [1.848, 7.741, 14.086], [9.689, 6.488, 17.433], [2.427, 2.042, 10.54], [5.164, 5.636, 13.462], [0.892, 4.674, 10.959], [9.051, 5.865, 13.476], [8.004, 7.809, 14.7], [2.79, 3.428, 19.059], [4.241, 8.313, 19.741], [7.847, 9.191, 17.036], [4.807, 4.725, 19.691], [-0.037, 6.89, 15.0], [9.445, 1.156, 19.694], [9.676, 8.624, 16.048], [9.267, 3.567, 11.618], [5.996, 9.484, 14.587], [3.57, 1.235, 12.913], [7.486, 9.005, 12.963]]}, "run_times": ["melt and quench of 2 cells with the learned potential PET-MAD, 64 runs (164 atoms): 2,047 to 5,212 s each on 4 vCPUs (AMD EPYC, Intel Xeon).", "r²SCAN relaxation, 128 runs (164 atoms): 135 to 1,045 s each on 16 vCPUs (AMD EPYC, Intel Xeon).", "HSE06 single point, 4 runs (164 atoms): 810 to 1,024 s each on 16 vCPUs (Intel Xeon)."]}